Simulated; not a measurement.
{"formula": "Zr6TiNb", "space_group": "I4/mmm", "property": "plasma frequency and Fermi velocity", "method": {"name": "r²SCAN", "program": "The DFT code and BoltzTraP2 26.3.1", "known_error": "In our tests on 28 metals, its plasma frequencies missed the measured ones by 13% in the median and were mostly too high, most of all in the magnets Fe and FeSn, at 1.7 and 2.6 times the measured."}, "notes": ["BoltzTraP2 interpolated the bands from 1020 irreducible k-points. The sums over the Fermi surface are at 300 K, without spin–orbit coupling. The plasma frequency is Drude's, unscreened. All electrons are taken to have one mean free path λ, which isn't calculated. Correlations that make electrons heavier are left out.", "These are the figures of the magnetic order that is given, and can change much with that order.", "The remaining notes are on the crystal's structure and ground state.", "r²SCAN can give a metal moments that are too large, or that the real one lacks, and can choose the wrong order."], "structure": {"cell": {"a": 4.819, "c": 15.116}, "sites": [["Zr", "4e", 0, 0, 0.251], ["Zr", "8g", 0, 0.5, 0.114], ["Ti", "2a", 0, 0, 0], ["Nb", "2b", 0, 0, 0.5]], "relaxed_in": "r²SCAN", "starting_structure": "a calculated one from the Alexandria database"}, "values": {"plasma_frequency_eV": 3.91, "rms_fermi_velocity_1e5_m_per_s": 3.03, "resistivity_times_mean_free_path_1e-16_ohm_m2": 10.7, "lowest_plasma_frequency_eV": 2.79, "highest_plasma_frequency_eV": 4.36, "resistivity_times_mean_free_path_along_best_axis_1e-16_ohm_m2": 8.53, "resistivity_times_mean_free_path_along_worst_axis_1e-16_ohm_m2": 21.3}, "ground_state": {"method": "r²SCAN", "program": "dft", "energy_above_hull_meV_per_atom": 91, "magnetic_order": "antiferromagnetic"}, "notes_on_the_results": {"notes": ["The plasma frequency is 4.36 eV in the ab plane and 2.79 along c, with a root mean square of 3.91. On their own k-mesh, these sums have 1.40 states per eV and atom at the Fermi level.", "The resistivity times λ is 8.53 × 10⁻¹⁶ Ω m² in the ab plane and 21.3 along c, with a harmonic mean of 10.7."]}, "run_times": {"this_property": ["r²SCAN single point with band energies, 11 runs (16 atoms, 256 k-points, spin-polarised): from 27 s (bands at 30 k-points) to 85 s (bands at 320 k-points) on 16 vCPUs (AMD EPYC), summing to 12 min.", "BoltzTraP2, band interpolation and Boltzmann transport, 5 runs (16 atoms, 44 bands): from 7 s (30 irreducible k-points) to 26 s (1,020 irreducible k-points) on 4 vCPUs (AMD EPYC), summing to 57 s.", "Together these used 3.2 vCPU-hours."]}}